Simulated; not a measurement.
{"formula": "GeBr4", "space_group": "P2_1/c", "property": "spin–orbit splittings at the band edges", "method": {"name": "r²SCAN with spin–orbit coupling", "program": "dft", "known_error": "In our tests on 11 semiconductors with no atom heavier than tellurium, r²SCAN's split-off energies were typically 5% under the measured ones (in Carrier and Wei, arXiv:cond-mat/0403409), while its gaps are usually too narrow, and its spin splittings have had only one test against measurement (Sakano et al., arXiv:1205.3005)."}, "notes": ["The bands, and so the gap, were made self-consistent with spin–orbit coupling, with no atom moved.", "The crystal has an inversion, which with time reversal keeps every level twofold, so no band's spins are split.", "The remaining notes are on the crystal's structure and ground state.", "In a crystal of molecules, the gap in r²SCAN+rVV10 was typically 35 to 45% narrower than by G₀W₀ in our tests."], "values": {"r²SCAN_gap_without_the_coupling_eV": 3.38, "r²SCAN_gap_with_the_coupling_eV": 3.32, "valence_top_at": "Γ", "conduction_bottom_at": "Γ", "valence_spin_splitting_meV": 0, "valence_spin_splitting_coefficient_α_eV_Å": 0, "conduction_spin_splitting_meV": 0, "conduction_spin_splitting_coefficient_α_eV_Å": 0}, "structure": {"cell": {"a": 10.042, "b": 6.699, "c": 10.157, "beta": 102.04}, "sites": [["Ge", "4e", 0.248, 0.0759, 0.364], ["Br", "4e", 0.0651, 0.072, 0.1876], ["Br", "4e", 0.1931, 0.5861, 0.0428], ["Br", "4e", 0.3089, 0.1023, 0.9216], ["Br", "4e", 0.4271, 0.5831, 0.8033]], "relaxed_in": "r²SCAN+rVV10", "starting_structure": "a measured one from the Crystallography Open Database"}, "ground_state": {"method": "r²SCAN+rVV10", "program": "dft", "energy_above_hull_meV_per_atom": 0, "magnetic_order": "none"}, "notes_on_the_results": {"notes": ["Without the coupling, neither edge is a threefold level that lies clear of the other bands, so no split-off energy is given."]}, "run_times": {"this_property": ["r²SCAN single point (20 atoms, 18 k-points): 11 s on 4 vCPUs (AMD EPYC).", "r²SCAN single point (20 atoms, 54 k-points): 8 s on 16 vCPUs (AMD EPYC).", "r²SCAN single point with band energies, 2 runs (20 atoms, 18 k-points): 10 s (bands at 45 k-points) and 22 s (bands at 25 k-points) on 16 vCPUs.", "r²SCAN+SOC single point with band energies (20 atoms, 18 k-points, with a search for the band edges over many further k-points): 24 s on 16 vCPUs (Intel Xeon).", "Together these used 18 vCPU-minutes."]}}